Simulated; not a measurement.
{"what": "The least recoil energy that knocks Hf off a surface, as in sputtering and in the ion step of plasma atomic layer etching", "surface": "bare monoclinic HfO₂(-111)", "kick": "It's given to the Hf atom, 25° from the outward normal, towards one azimuth that was drawn at random from those with no atom straight ahead.", "series": "Other records change the material, its ending, the modifier, its coverage, the kicked atoms or the angle.", "method": "Born–Oppenheimer molecular dynamics in plane-wave PAW DFT, with r²SCAN in VASP, a cutoff of 400 eV and no dipole correction. It has Γ alone, Gaussian smearing of 0.08 eV, whose free energy it follows, and the PAW files Hf_pv and O.", "search": "The kicked atoms are given one common velocity, and the rest start still, at 0 K. Velocity Verlet moves them on VASP's forces, with no thermostat and a time step that keeps each move under about 0.1 Å. As bonds stretch, the electrons are solved again from spin-polarised starts, and a lower state is taken. A trial near the threshold then goes back to about where that state became the lower. The energy that it still gains is added to the outward motion of the kicked atoms and their ligands. A trial ends once the leading atom has turned back, or has come clear, with whatever it carries, by 2.5 Å more than the covalent radii's sum and at least 4 Å, or by 0.8 Å less once it's over the whole slab and pulled by under 0.2 eV/Å. One that does neither in 1.6 ps or 700 steps, or that nears the slab's next image, counts as not leaving. One that is clear counts as leaving if it has energy to spare. That is its kinetic energy along the normal, less the binding that remains and the numerical drift of the total energy, of which a hot molecule, or one with atoms that weren't kicked, is charged only its rise's share. The binding comes from the slab and the fragment calculated apart, each neutral and as it stands. Kicks are tried until one that takes it off and one that doesn't lie within 6%. That assumes that a stronger kick never does less, which can fail where the atom runs into others or can take them with it. Where that seemed likely, a weaker kick was tried too.", "limits": "This is one site and one direction, and counts only the first flight. What leaves is taken to be neutral, and the electrons stay in their lowest state that was found. Their total spin is free to change, which a real flight may be too quick for, and would then cost more. There are no vibrations, which would spread the threshold, and no spin–orbit coupling, which would lower it for a heavy open-shell atom. It isn't the ion energy at which sputtering begins, since an ion passes on only part of its energy, and that has to be turned outwards.", "check_against_measurements": "Three thresholds in r²SCAN were checked against electron-beam damage. A threshold's largest part is the energy to free an atom, which was checked by 24 elements' cohesive energies, without zero-point or spin–orbit terms. In r²SCAN those are a mean of 0.36 eV (6%) off, and the differences between elements 0.51 eV (25%), of which 94% have the right sign. The three thresholds meet the marks that were set beforehand, and those differences miss theirs, of 20%. Neither check has a surface of this sort, so it's unchecked.", "slab": "Hf₃₆O₇₂, over 131 Å². The slab was cut from the bulk crystal, with 3 trilayers, of which the lowest is held. Its back is bare and relaxed. Its lattice is r²SCAN+rVV10's, from our DFT code. Its free atoms were relaxed in r²SCAN in VASP, to a largest force of 0.04 eV/Å.", "threshold_in_r²SCAN": {"eV": 28.2, "between_eV": [27.4, 28.91], "found": "as the middle of those two kicks, to within 2.7%", "the_Hf_leaves_just_above_it_as": "HfO₂"}, "the_kicked_atoms": {"about": "In r²SCAN, before the kick. Bonds are judged by distance, up to 1.25 times the covalent radii's sum, but none is counted between a compound's cations, and only one for an H on a non-metal. Bader's charges scatter by about 0.1 e between like atoms.", "kicked_mass_Da": 178.5, "depth_of_the_Hf_under_the_highest_atom_Å": 0.91, "bonds_to_the_rest_Å": {"Hf–O": [1.96, 1.98, 2.11, 2.24, 2.25, 2.26]}, "Bader_charges_e": {"the_kicked_Hf": 2.6, "mean_of_the_atoms_that_hold_it": {"O": -1.3}}, "the_slab's_gap_on_these_k_points_eV": 4.6}, "frozen_removal_energy": {"about": "The energy to take the kicked atoms far away with every atom frozen, theirs and the slab's, as single points on the r²SCAN structure. The slab and the free atoms are each neutral, and each the lowest that a few starting spins led to. The other methods start from r²SCAN's electronic states, and only rVV10 has long-range dispersion. Nothing relaxes, so it's more than a desorption energy.", "eV": {"r²SCAN": 24.62, "r²SCAN+rVV10": 24.94, "PBEsol": 24.7, "RPBE": 22.29, "HSE06": 24.69}, "the_methods": "agree that it costs energy", "spread_eV": 2.65, "spread_%_of_r²SCAN's": 10.8, "moments_in_r²SCAN_μB": {"free Hf": 2, "the slab that is left": 4.0}}, "trials_in_r²SCAN": [{"kick_eV": 27.4, "outcome": "the Hf turned back", "after_fs": 416, "steps_calculated": 227, "highest_rise_Å": 6.12, "drift_of_the_total_energy_%_of_the_kick": 3.0}, {"kick_eV": 28.91, "outcome": "HfO₂ leaves", "after_fs": 349, "steps_calculated": 206, "highest_rise_Å": 7.05, "kinetic_energy_along_the_normal_eV": 0.74, "binding_that_remains_eV": 0.2, "spare_eV": 0.25, "drift_of_the_total_energy_%_of_the_kick": 2.6}, {"kick_eV": 32.56, "outcome": "HfO₂ leaves", "after_fs": 253, "steps_calculated": 164, "highest_rise_Å": 7.0, "kinetic_energy_along_the_normal_eV": 4.01, "binding_that_remains_eV": 0.35, "spare_eV": 3.35, "drift_of_the_total_energy_%_of_the_kick": 2.0}, {"kick_eV": 38.36, "outcome": "HfO₂ leaves", "after_fs": 205, "steps_calculated": 146, "highest_rise_Å": 7.05, "kinetic_energy_along_the_normal_eV": 7.86, "binding_that_remains_eV": 0.3, "spare_eV": 7.27, "drift_of_the_total_energy_%_of_the_kick": 1.4}], "the_slowest_flight_that_left": {"about": "In r²SCAN, after the kick of 28.91 eV. The rise, the kinetic energy and the pull are along the normal, for the centre of mass of the kicked atoms with any ligands that hung on them, less any that have broken away. Their moment is that within the PAW spheres, which hold only part of it.", "columns": ["fs", "rise_Å", "kinetic_energy_eV", "the_cell's_potential_energy_eV", "pull_back_eV_per_Å", "moment_μB"], "rows": [[11.1, 0.55, 21.85, 2.35, 5.37, 0.0], [21.53, 1.04, 18.99, 5.48, 6.08, 0.0], [32.93, 1.54, 15.98, 7.35, 5.88, 0.0], [44.68, 2.01, 13.6, 8.74, 3.66, 0.0], [59.83, 2.57, 11.38, 10.66, 7.21, 0.0], [74.12, 3.02, 7.31, 13.12, 9.27, 0.0], [94.41, 3.51, 4.35, 14.78, 4.14, 0.0], [120.0, 4.01, 2.99, 15.14, 0.69, 0.0], [152.74, 4.52, 2.01, 15.74, -1.68, 0.0], [186.73, 5.02, 2.03, 17.94, -3.8, 0.0], [218.57, 5.52, 1.77, 18.72, 1.81, 0.0], [260.73, 6.01, 0.84, 19.95, -2.96, 0.0], [304.28, 6.52, 1.25, 19.93, -2.67, 0.0], [346.73, 7.02, 1.04, 20.57, 0.02, 0.0]], "hardest_pull_eV_per_Å": 9.63, "at_a_rise_of_Å": 2.91, "as_HfO₂_comes_clear": {"angle_from_the_normal_deg": 64, "kinetic_energy_of_its_sideways_motion_eV": 3.06, "kinetic_energy_of_its_rotation_and_vibration_eV": 1.53, "kinetic_energy_of_the_slab_eV": 3.84, "largest_move_of_an_atom_of_the_slab_Å": 3.91}}, "least_energy_of_a_particle_that_could_give_the_kick": {"about": "By the kinematics of one elastic head-on collision, from the r²SCAN threshold. They hold only for one direct hit from behind the atom, as by an electron that has crossed a thin foil, and aren't thresholds for a plasma's ions.", "an_ion_eV": {"He": 328.0, "Ne": 77.1, "Ar": 47.1, "Kr": 32.4, "Xe": 28.8}, "an_electron_keV": 1100.0}, "tests_of_the_method": {"The frozen removal energy in r²SCAN on a shifted 2×2 mesh": {"eV": 24.64, "difference_eV": 0.02, "difference_%": 0.1}}, "structure": {"about": "In Å, with atoms counted from 0.", "cell": [[11.87, 0.0, 0.0], [-4.945, 11.033, 0.0], [0.0, 0.0, 22.8]], "symbols": ["O", "O", "O", "O", "O", "O", "O", "O", "O", "Hf", "Hf", "Hf", "O", "O", "O", "Hf", "Hf", "Hf", "Hf", "Hf", "Hf", "O", "O", "O", "Hf", "Hf", "Hf", "O", "O", "O", "O", "O", "O", "O", "O", "O", "O", "O", "O", "O", "O", "O", "O", "O", "O", "Hf", "Hf", "Hf", "O", "O", "O", "Hf", "Hf", "Hf", "Hf", "Hf", "Hf", "O", "O", "O", "Hf", "Hf", "Hf", "O", "O", "O", "O", "O", "O", "O", "O", "O", "O", "O", "O", "O", "O", "O", "O", "O", "O", "Hf", "Hf", "Hf", "O", "O", "O", "Hf", "Hf", "Hf", "Hf", "Hf", "Hf", "O", "O", "O", "Hf", "Hf", "Hf", "O", "O", "O", "O", "O", "O", "O", "O", "O"], "positions": [[-3.286, 10.529, 2.0], [2.319, 6.852, 2.0], [7.924, 3.174, 2.0], [4.985, 4.093, 2.448], [10.59, 0.416, 2.448], [-0.62, 7.771, 2.448], [4.385, 0.5, 2.553], [5.045, 7.855, 2.553], [-1.22, 4.177, 2.553], [-1.768, 9.662, 2.904], [3.837, 5.984, 2.904], [9.442, 2.306, 2.904], [2.559, 4.306, 2.949], [8.164, 0.628, 2.949], [-3.046, 7.983, 2.949], [3.79, 2.556, 3.16], [4.451, 9.911, 3.16], [-1.815, 6.234, 3.16], [0.645, 3.773, 3.445], [6.25, 0.095, 3.445], [6.91, 7.45, 3.445], [1.771, 1.988, 3.136], [2.431, 9.343, 3.136], [8.036, 5.665, 3.136], [0.579, 0.316, 3.425], [1.239, 7.671, 3.425], [6.844, 3.994, 3.425], [5.826, 2.098, 3.943], [6.486, 9.454, 3.943], [0.221, 5.776, 3.943], [0.09, 9.564, 4.154], [5.695, 5.886, 4.154], [-0.571, 2.208, 4.154], [-2.697, 10.416, 4.492], [2.908, 6.738, 4.492], [8.513, 3.06, 4.492], [3.738, 2.889, 5.126], [4.398, 10.244, 5.126], [-1.868, 6.567, 5.126], [1.03, 3.856, 5.49], [6.635, 0.179, 5.491], [7.295, 7.534, 5.49], [0.225, 0.263, 5.724], [0.885, 7.619, 5.724], [6.49, 3.941, 5.724], [5.486, 2.024, 6.025], [6.146, 9.379, 6.025], [-0.119, 5.702, 6.025], [4.219, 0.429, 6.198], [4.879, 7.784, 6.198], [-1.386, 4.106, 6.198], [0.368, 9.592, 6.267], [5.973, 5.914, 6.267], [-0.292, 2.236, 6.267], [-2.666, 10.894, 6.492], [2.939, 7.217, 6.492], [8.544, 3.539, 6.492], [-1.57, 9.025, 6.571], [4.035, 5.347, 6.572], [9.64, 1.67, 6.572], [2.766, 3.751, 6.733], [8.371, 0.073, 6.733], [-2.839, 7.428, 6.733], [1.763, 1.837, 7.03], [2.424, 9.192, 7.03], [8.029, 5.515, 7.03], [1.616, 5.596, 7.261], [7.221, 1.918, 7.262], [-3.989, 9.273, 7.262], [4.516, 2.888, 7.629], [5.176, 10.243, 7.629], [-1.09, 6.565, 7.628], [0.398, 10.054, 8.271], [6.003, 6.375, 8.272], [-0.263, 2.697, 8.272], [-2.396, 10.923, 8.604], [3.21, 7.246, 8.603], [8.814, 3.568, 8.604], [2.425, 3.68, 8.816], [8.031, 0.002, 8.817], [-3.18, 7.357, 8.816], [1.403, 1.784, 9.338], [2.063, 9.139, 9.338], [7.668, 5.461, 9.338], [0.22, 0.109, 9.637], [0.879, 7.464, 9.632], [6.485, 3.786, 9.638], [2.001, 5.683, 9.307], [7.606, 2.005, 9.308], [-3.604, 9.36, 9.308], [4.464, 3.218, 9.593], [5.125, 10.573, 9.593], [-1.141, 6.896, 9.592], [5.689, 1.472, 9.791], [6.35, 8.827, 9.791], [0.084, 5.15, 9.792], [-0.529, 10.827, 9.846], [5.076, 7.149, 9.846], [-1.189, 3.472, 9.846], [-1.738, 8.961, 10.192], [3.867, 5.284, 10.192], [9.472, 1.606, 10.192], [3.269, 1.685, 10.296], [3.929, 9.04, 10.296], [-2.336, 5.362, 10.296], [0.322, 2.612, 10.751], [0.981, 9.965, 10.751], [6.587, 6.289, 10.752]], "held_atoms": [0, 1, 2, 3, 4, 5, 6, 7, 8, 9, 10, 11, 12, 13, 14, 15, 16, 17, 18, 19, 20, 21, 22, 23, 24, 25, 26, 27, 28, 29, 30, 31, 32, 33, 34, 35], "kicked_atoms": [96], "direction_of_the_kick": [-0.421, -0.04, 0.906], "moves_of_over_0.2_Å_by_the_end_of_the_trial_at_28.91_eV": {"Hf 52": [0.06, -0.01, 0.19], "Hf 54": [-0.03, -0.16, -0.14], "O 57": [0.01, -0.07, -0.25], "O 63": [-0.09, -0.26, 0.21], "O 64": [0.13, -0.01, 0.2], "O 72": [-0.05, -0.47, 0.0], "O 73": [0.06, 0.34, 0.1], "O 74": [-0.23, -0.37, 0.08], "O 75": [-0.39, 0.5, 1.89], "O 79": [-0.14, 0.01, 0.18], "O 80": [0.25, -0.04, 0.1], "Hf 81": [-0.21, -0.05, 0.08], "O 84": [-0.6, 0.39, 0.58], "O 85": [0.01, -0.2, 0.32], "O 86": [-0.06, 0.3, -0.54], "Hf 89": [-0.66, 0.75, 2.02], "Hf 90": [0.12, 0.19, -0.18], "Hf 91": [-0.28, -0.04, 0.07], "Hf 92": [0.09, -0.25, -0.1], "O 93": [0.05, 0.46, 0.49], "O 94": [-0.14, 0.17, 0.54], "O 95": [-0.01, -0.16, -0.59], "Hf 96": [-5.83, -0.46, 7.05], "Hf 98": [-0.13, -0.2, 0.07], "O 99": [-2.48, 0.99, 2.85], "O 101": [-0.2, 0.1, 0.18], "O 102": [-5.98, -3.82, 6.55], "O 103": [-0.25, -0.02, 0.18], "O 104": [0.09, -0.2, 0.1], "O 105": [0.08, 0.34, 0.03], "O 106": [-7.64, 1.77, 5.11]}}, "run_times": ["r²SCAN relaxation in VASP (108 atoms): 691 s on 32 vCPUs (AMD EPYC).", "single point in VASP (r²SCAN), 7 runs (105 to 108 atoms): 184 to 1,368 s each on 32 vCPUs (AMD EPYC, Intel Xeon).", "single points of a free atom or molecule in VASP, in several spin states (r²SCAN), 4 runs (1 to 3 atoms): 123 to 712 s each on 16 vCPUs (AMD EPYC, Intel Xeon).", "a leg of a r²SCAN trajectory in VASP, 16 runs (108 atoms): 481 to 4,717 s each on 32 vCPUs (AMD EPYC, Intel Xeon).", "single points in VASP (r²SCAN, r²SCAN+rVV10, PBEsol, RPBE), 2 runs (107 to 108 atoms): 297 to 1,193 s each on 32 vCPUs (AMD EPYC).", "single points of a free atom or molecule in VASP, in several spin states (r²SCAN, r²SCAN+rVV10, PBEsol, RPBE) (1 atoms): 642 s on 16 vCPUs (AMD EPYC).", "r²SCAN single point in VASP, with Bader's charges by critic2 (108 atoms): 170 s on 32 vCPUs (AMD EPYC).", "single points in VASP (r²SCAN, HSE06), 2 runs (107 to 108 atoms): 912 to 2,303 s each on 32 vCPUs (AMD EPYC).", "single points of a free atom or molecule in VASP, in several spin states (r²SCAN, HSE06) (1 atoms): 798 s on 16 vCPUs (Intel Xeon)."]}